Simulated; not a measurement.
{"formula": "C12H12N4", "space_group": "P2_1/c", "property": "relaxed structure and formation energy", "method": {"name": "r²SCAN+rVV10", "program": "dft", "known_error": "On molecular and organic crystals with hydrogen in our tests, none with a Hubbard U, it put 14 formation energies 0.1 eV per atom below their measured enthalpies, and made volumes 5% too small, on average. Its competing phases and elements may have used any of our builds. Put on one zero, their energies agreed within 0.13 meV per atom in nine of ten, but about one magnetic run in fifty ended in another state."}, "notes": ["The hull is built from a list of measured and predicted phases of these elements, in the same method. Most of those were relaxed by a learned potential and then loosely by DFT, which in a few left the potential's cell as it was.", "The formation energy leaves out zero-point energy, which matters with so much hydrogen.", "The cohesive energy is relative to free atoms, and not to free molecules.", "An organic compound can lie far above the hull and still keep, since its bonds change only over high barriers.", "The groups are judged by their atoms' distances, and leave out bonds to metals.", "A label such as C1 counts that element's sites, in the structure's order.", "The formation energy is relative to graphite, H₂ molecules and N₂ molecules.", "In a crystal of molecules, the gap in r²SCAN+rVV10 was typically 35 to 45% narrower than by G₀W₀ in our tests."], "values": {"formation_energy_eV_per_atom": 0.022, "energy_above_hull_meV_per_atom": 230, "cohesive_energy_eV_per_atom": 4.97, "band_gap_eV": 2.54, "gap_is_direct": true, "least_direct_gap_eV": 2.54, "density_g_per_cm3": 1.48, "volume_Å3_per_atom": 8.5, "magnetic_order": "none", "covalent_groups_of_non_metals_per_formula_unit": {"C12H12N4": 1}, "dimensions_of_bonding": 0, "is_polar": false, "nearest_neighbours_Å": {"C–H": 1.09, "C–N": 1.32, "C–C": 1.38}, "neighbours": {"C1 and C4": "1 N at 1.32 Å and 2 C at 1.42 to 1.49 Å", "C2": "3 C (1 at 1.38 and 2 at 1.42 Å)", "C3, C5 and C6": "2 H at 1.09 to 1.10 Å (107 to 108° apart) and 2 C at 1.49 to 1.53 Å (C–C–C 110 to 111°)", "H1, H2, H3, H4, H5 and H6": "1 C at 1.09 to 1.10 Å", "N1 and N2": "1 C at 1.32 Å and 1 N at 1.36 Å (C–N–N 121°)"}, "lowest_mixture_of_other_formulas": [{"formula": "NH3", "space_group": "P2_13", "share_of_atoms": 0.571, "formation_energy_eV_per_atom": -0.365, "structure_is_from": "the Materials Project"}, {"formula": "C", "share_of_atoms": 0.429}], "energy_above_that_mixture_meV_per_atom": 230}, "structure": {"cell": {"a": 9.49, "b": 5.827, "c": 9.629, "beta": 116.55}, "sites": [["C", "4e", 0.0477, 0.2411, 0.4044], ["C", "4e", 0.065, 0.0392, 0.4923], ["C", "4e", 0.1882, 0.1682, 0.8907], ["C", "4e", 0.208, 0.5837, 0.0695], ["C", "4e", 0.3405, 0.2392, 0.0309], ["C", "4e", 0.3489, 0.0001, 0.5536], ["H", "4e", 0.1788, -0.0176, 0.8765], ["H", "4e", 0.186, 0.2569, 0.2853], ["H", "4e", 0.3455, 0.1541, 0.1343], ["H", "4e", 0.3484, 0.5823, 0.9507], ["H", "4e", 0.4422, 0.1798, 0.0163], ["H", "4e", 0.4563, 0.5523, 0.1545], ["N", "4e", 0.0888, 0.6524, 0.6651], ["N", "4e", 0.2182, 0.7341, 0.6547]], "relaxed_in": "r²SCAN+rVV10", "before_relaxation": {"source": "a measured one from the Crystallography Open Database", "space_group": "P2_1/c", "cell": {"a": 9.698, "b": 5.875, "c": 10.023, "beta": 117.31}, "sites": [["C", "4e", 0.0474, 0.2352, 0.4062], ["C", "4e", 0.0638, 0.0384, 0.4939], ["C", "4e", 0.1864, 0.1789, 0.8949], ["C", "4e", 0.205, 0.582, 0.0729], ["C", "4e", 0.3354, 0.2433, 0.0326], ["C", "4e", 0.3445, 0.0004, 0.5597], ["H", "4e", 0.178, 0.013, 0.882], ["H", "4e", 0.182, 0.25, 0.305], ["H", "4e", 0.339, 0.16, 0.123], ["H", "4e", 0.346, 0.586, 0.97], ["H", "4e", 0.43, 0.192, 0.022], ["H", "4e", 0.436, 0.539, 0.149], ["N", "4e", 0.0861, 0.6602, 0.6644], ["N", "4e", 0.2159, 0.7403, 0.6562]]}}, "measured": ["Measured at 298 K: a = 9.698 Å, b = 5.875 Å, c = 10.023 Å and β = 117.31° (Gao, Acta Crystallographica E, 2009; COD 2220737). The relaxed volume is 6.1% smaller. In the measured cell, the relaxed fractional coordinates put every atom but H within 0.09 Å of its measured place, and every H within 0.23 Å. A measured place of H is often rough, above all where it was found with X-rays, which hardly see H and put it too near the atom that it is bonded to."], "notes_on_the_results": {"notes": ["DFT reaches this structure both by itself and after a learned potential has taken the relaxation's first steps. No distortion of lower symmetry was looked for, except any that an order of spins or orbitals brings, so the crystal may be unstable against one.", "Its volume ends 6% smaller than in the measured structure from which it began. The calculation leaves out thermal and zero-point expansion.", "The strongest bonds, judged by their lengths, form separate C₁₂H₁₂N₄ groups, and the shortest contact between those is H–H at 2.15 Å. Between atoms other than H it is N–N at 3.36 Å.", "Another structure of this formula, in space group Pbca, made of separate C₆H₆N₂ molecules, lies 34 meV per atom above the crystal.", "No moments survive from a start with parallel spins.", "The band gap is direct, at Γ. The valence bands are as high at a point near k = (0.17, 0.13, −0.38), to within 0.01 eV. Here k is in the reciprocal axes of the conventional cell."]}, "run_times": {"relaxation_and_ground_state": ["The learned potential PET-MAD, first guess at the structure, which DFT may not use (56 atoms): 32 s on 4 vCPUs (AMD EPYC).", "r²SCAN+rVV10 single point, 2 runs (56 atoms, 24 k-points, spin-polarised): 8 to 17 s each on 16 vCPUs (AMD EPYC).", "r²SCAN+rVV10 relaxation, 4 runs (56 atoms): from 13 s (12 k-points, 7 steps) to 31 s (24 k-points, 14 steps) on 16 vCPUs (AMD EPYC), summing to 76 s.", "r²SCAN+rVV10 single point with band energies, 2 runs (56 atoms, 24 k-points): 12 s (bands at 36 k-points) and 17 s (bands at 62 k-points) on 16 vCPUs (AMD EPYC).", "Together these used 37 vCPU-minutes."]}}